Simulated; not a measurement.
{"conductor": "Ta (bcc)", "space_group": "Im-3m (229)", "shape": "a free-standing (111) film", "atoms_in_the_bare_cut's_repeat": "Ta5", "nominal_thickness_nm_at_r²SCAN's_lattice": 0.48, "series": ["The (111) films of Ta (bcc)"], "about": "The ballistic conductance counts the channels that are open along the current, with the atoms at rest. It's the most that this perfect periodic structure could pass, with ideal contacts, and isn't a resistivity: a real line conducts far less once it's longer than a mean free path, and roughness can scatter its surface's states most.", "method": "Plane-wave PAW DFT in VASP, in r²SCAN, PBEsol, RPBE and PBEsol+SOC, at 450 eV, with the datasets Ta_pv, about 15 Å of vacuum and no dipole correction. The structure is r²SCAN's, and in PBEsol and RPBE it's scaled evenly to that method's own bulk volume, without being relaxed again. PBEsol+SOC adds spin–orbit coupling to PBEsol's converged potential, without further self-consistency. The self-consistent run, which gives the work function, has a Gaussian smearing of 0.06 eV, and k-points that span 60 Å or more. In its fixed potential we took the bands and their slopes at 392 k-points in r²SCAN, on a mesh that is 3 times as fine near the Fermi level. Our own script then continued each level linearly across its cell of that mesh, found the chemical potential at 300 K, and averaged the number of open channels over the electrons' energies. The bulk's values are calculated likewise, along the same direction. The nominal thickness is that of a layer that holds the conductor's atoms at the bulk's mean volume for an atom. The excess energy is at 0 K, over as much of the bulk crystal as its atoms make. 1 fΩ m² is 10⁻¹⁵ Ω m², and one quantum is 77.5 µS.", "structure_found_by": "It's a flat cut through the crystal. It keeps r²SCAN's bulk lattice along its plane, in the shortest repeat. PBEsol relaxed all its atoms, both as cut and from a shaken start with no symmetry. The shaken one ended no lower, to within 4 meV, so r²SCAN then relaxed the other. Longer repeats and other packings weren't searched, so it needn't be the lowest form, and a real film might reconstruct or break up. r²SCAN's relaxation has 0.1 eV of smearing, and k-points that span 40 Å or more. With those it also tried a start with parallel moments and one with mixed signs. The cell is 0.021 eV lower with moments, so it was relaxed again with them, and the other methods start from those. Each method's final run also started from larger moments, whose state is taken, with no further relaxation, if it's over 3 meV lower. Another magnetic order may be lower still.", "tests": "Our sums gave free electrons' exact conductance within 1% in one, two and three dimensions, but they can miscount at a node or a small gap, usually upwards, unless the mesh there is very fine. Several metals' bulk conductances are within about 1% of those that a second code, our DFT code, gave by another method, and CoSi's and CuAl2's within 3%. A finer mesh moved most tested bulks' by at most about 1%. In seven films, of Cu, Ru, Mo, NiAl, MoP, CoSi and NbAs, a cutoff of 600 eV, 5 Å more vacuum, denser k-points or a finer mesh for the bands moved r²SCAN's conductance by at most 1.1%, its excess energy by 0.4% and its work function by 0.03 eV (0.7%). ", "lab_check": "The conductance hasn't been checked against measurements. The work functions missed our check, on 24 clean faces of ten elements, in films of 1.5 nm or more, against Derry, Kern and Worth's recommended values (as arXiv:1902.07811 quotes them). On average r²SCAN's were 0.28 eV (5.9%) off, PBEsol's 0.20 eV (4.2%) and RPBE's 0.41 eV (8.7%), mostly too low, where our mark was 5%. Their changes between faces were 38 to 43% off, against a mark of 35%, though about 89% had the right sign.", "doubts": ["Some of these results are doubtful; see the notes after them."], "results": {"r²SCAN": {"ballistic_conductance_along": {"[10-1]": {"in_quanta_of_2e2_over_h_per_nm_of_width": 3.81, "per_area_of_the_cross_section_per_fOhm_m2": 0.618, "the_bulk's_per_fOhm_m2": 1.7, "over_the_bulk's": 0.363, "quanta_with_the_chemical_potential_shifted_by_eV": {"-0.2": 3.5, "-0.1": 3.16, "+0.1": 3.95, "+0.2": 3.49}, "percent_in_the_up_spin": 50, "conductivity_over_the_bulk's_if_all_states_had_one_lifetime": 0.209}, "[1-21]": {"in_quanta_of_2e2_over_h_per_nm_of_width": 3.84, "per_area_of_the_cross_section_per_fOhm_m2": 0.623, "the_bulk's_per_fOhm_m2": 1.72, "over_the_bulk's": 0.363, "quanta_with_the_chemical_potential_shifted_by_eV": {"-0.2": 3.51, "-0.1": 3.17, "+0.1": 3.94, "+0.2": 3.42}, "percent_in_the_up_spin": 50, "conductivity_over_the_bulk's_if_all_states_had_one_lifetime": 0.209}}, "density_of_states_at_the_chemical_potential_per_eV_and_atom_of_the_conductor": 0.736, "the_bulk's_density_of_states": 1.22, "work_function_eV": 3.67, "excess_energy_eV_per_atom": 1.387, "excess_energy_per_nominal_surface_J_m2": 2.93, "moments_in_the_atoms'_spheres_muB": {"least": -0.56, "most": 0.56, "sum": 0.0}}, "PBEsol": {"lengths_scaled_by": 0.992, "ballistic_conductance_along": {"[10-1]": {"in_quanta_of_2e2_over_h_per_nm_of_width": 4.96, "per_area_of_the_cross_section_per_fOhm_m2": 0.811, "the_bulk's_per_fOhm_m2": 1.79, "over_the_bulk's": 0.452, "quanta_with_the_chemical_potential_shifted_by_eV": {"-0.2": 4.7, "-0.1": 4.28, "+0.1": 5.21, "+0.2": 4.9}, "conductivity_over_the_bulk's_if_all_states_had_one_lifetime": 0.263}, "[1-21]": {"in_quanta_of_2e2_over_h_per_nm_of_width": 5.03, "per_area_of_the_cross_section_per_fOhm_m2": 0.822, "the_bulk's_per_fOhm_m2": 1.81, "over_the_bulk's": 0.455, "quanta_with_the_chemical_potential_shifted_by_eV": {"-0.2": 4.69, "-0.1": 4.34, "+0.1": 5.33, "+0.2": 4.96}, "conductivity_over_the_bulk's_if_all_states_had_one_lifetime": 0.263}}, "density_of_states_at_the_chemical_potential_per_eV_and_atom_of_the_conductor": 1.11, "the_bulk's_density_of_states": 1.26, "work_function_eV": 3.79, "excess_energy_eV_per_atom": 1.403, "excess_energy_per_nominal_surface_J_m2": 3.01, "moments_in_the_atoms'_spheres_muB": "none"}, "RPBE": {"lengths_scaled_by": 1.0092, "ballistic_conductance_along": {"[10-1]": {"in_quanta_of_2e2_over_h_per_nm_of_width": 4.73, "per_area_of_the_cross_section_per_fOhm_m2": 0.761, "the_bulk's_per_fOhm_m2": 1.68, "over_the_bulk's": 0.452, "quanta_with_the_chemical_potential_shifted_by_eV": {"-0.2": 4.86, "-0.1": 4.4, "+0.1": 5.12, "+0.2": 4.78}, "conductivity_over_the_bulk's_if_all_states_had_one_lifetime": 0.269}, "[1-21]": {"in_quanta_of_2e2_over_h_per_nm_of_width": 4.83, "per_area_of_the_cross_section_per_fOhm_m2": 0.776, "the_bulk's_per_fOhm_m2": 1.7, "over_the_bulk's": 0.457, "quanta_with_the_chemical_potential_shifted_by_eV": {"-0.2": 4.8, "-0.1": 4.43, "+0.1": 5.24, "+0.2": 4.83}, "conductivity_over_the_bulk's_if_all_states_had_one_lifetime": 0.269}}, "density_of_states_at_the_chemical_potential_per_eV_and_atom_of_the_conductor": 1.15, "the_bulk's_density_of_states": 1.33, "work_function_eV": 3.55, "excess_energy_eV_per_atom": 1.243, "excess_energy_per_nominal_surface_J_m2": 2.58, "moments_in_the_atoms'_spheres_muB": "none"}, "PBEsol+SOC": {"lengths_scaled_by": 0.992, "ballistic_conductance_along": {"[10-1]": {"in_quanta_of_2e2_over_h_per_nm_of_width": 3.9, "per_area_of_the_cross_section_per_fOhm_m2": 0.638, "the_bulk's_per_fOhm_m2": 1.8, "over_the_bulk's": 0.354, "quanta_with_the_chemical_potential_shifted_by_eV": {"-0.2": 4.47, "-0.1": 3.9, "+0.1": 4.9, "+0.2": 4.85}, "conductivity_over_the_bulk's_if_all_states_had_one_lifetime": 0.203}, "[1-21]": {"in_quanta_of_2e2_over_h_per_nm_of_width": 3.98, "per_area_of_the_cross_section_per_fOhm_m2": 0.651, "the_bulk's_per_fOhm_m2": 1.82, "over_the_bulk's": 0.358, "quanta_with_the_chemical_potential_shifted_by_eV": {"-0.2": 4.47, "-0.1": 3.95, "+0.1": 5.03, "+0.2": 4.91}, "conductivity_over_the_bulk's_if_all_states_had_one_lifetime": 0.203}}, "density_of_states_at_the_chemical_potential_per_eV_and_atom_of_the_conductor": 0.979, "the_bulk's_density_of_states": 1.3}}, "agreement_on_the_conductance_per_area": {"[10-1]": {"range_across_methods_as_percent_of_their_mean": 27, "it_is": "below the bulk's in every method"}, "[1-21]": {"range_across_methods_as_percent_of_their_mean": 28, "it_is": "below the bulk's in every method"}}, "inside_the_film": {"about": "In r²SCAN. The shares of the conductance along [10-1] weigh each state by its projections on the atoms' spheres, which favour d orbitals.", "layers": 5, "spacings_of_the_top_layers_in_the_bulk_and_here_A": [[0.955, 0.789], [0.955, 0.881], [0.955, 0.881]], "percent_of_the_conductance_by_layer_from_the_top": [["Ta", 22.0], ["Ta", 20.2], ["Ta", 15.5], ["Ta", 20.2], ["Ta", 22.0]]}, "structure_in_r²SCAN": {"repeat_A": [[4.6793, 0.0, 0.0], [2.3396, 4.0524, 0.0]], "currents'_directions": {"[10-1]": [1.0, 0.0, 0.0], "[1-21]": [0.0, -1.0, 0.0]}, "atoms_A": [["Ta", 2.34, 1.351, 7.73], ["Ta", 0.0, 0.0, 8.519], ["Ta", 4.679, 2.702, 9.4], ["Ta", 2.34, 1.351, 10.281], ["Ta", 0.0, 0.0, 11.07]], "their_moments_muB": [-0.57, -0.17, 0.0, 0.17, 0.57]}, "notes_on_the_results": {"doubts": ["It has moments in r²SCAN, unlike the bulk in these runs. r²SCAN tends to overestimate a metal's moments, so they may be too large or spurious.", "The methods differ by over half on the largest moment, which is part of their spread."]}, "run_times": ["r²SCAN relaxation of a bulk crystal, in VASP, 2 runs (1 atoms): 11 to 31 s each on 16 vCPUs (AMD EPYC, Intel Xeon).", "r²SCAN bands of a bulk crystal, in VASP (1 atoms): 319 s on 16 vCPUs (Intel Xeon).", "PBEsol relaxation of a bulk crystal, in VASP, 2 runs (1 atoms): 5 to 12 s each on 16 vCPUs (AMD EPYC, Intel Xeon).", "PBEsol bands of a bulk crystal, in VASP (1 atoms): 77 s on 16 vCPUs (AMD EPYC).", "RPBE relaxation of a bulk crystal, in VASP, 2 runs (1 atoms): 8 to 14 s each on 16 vCPUs (AMD EPYC).", "RPBE bands of a bulk crystal, in VASP (1 atoms): 88 s on 16 vCPUs (AMD EPYC).", "PBEsol bands with spin–orbit coupling of a bulk crystal, in VASP (1 atoms): 309 s on 16 vCPUs (Intel Xeon).", "PBEsol relaxation of a film, in VASP, 2 runs (5 atoms): 115 to 305 s each on 16 vCPUs (Intel Xeon).", "r²SCAN relaxation of a film, in VASP, 2 runs (5 atoms): 129 to 502 s each on 16 vCPUs (AMD EPYC, Intel Xeon).", "r²SCAN single point of a film, in VASP, 3 runs (5 atoms): 195 to 246 s each on 16 vCPUs (AMD EPYC, Intel Xeon).", "r²SCAN bands of a film, in VASP (5 atoms): 3,696 s on 16 vCPUs (AMD EPYC).", "r²SCAN single point of a bulk crystal, in VASP (1 atoms): 76 s on 16 vCPUs (Intel Xeon).", "PBEsol bands of a film, in VASP (5 atoms): 1,064 s on 16 vCPUs (AMD EPYC).", "PBEsol single point of a film, in VASP (5 atoms): 146 s on 16 vCPUs (AMD EPYC).", "PBEsol single point of a bulk crystal, in VASP (1 atoms): 23 s on 16 vCPUs (AMD EPYC).", "RPBE bands of a film, in VASP (5 atoms): 1,523 s on 16 vCPUs (AMD EPYC).", "RPBE single point of a film, in VASP (5 atoms): 180 s on 16 vCPUs (Intel Xeon).", "RPBE single point of a bulk crystal, in VASP (1 atoms): 25 s on 16 vCPUs (AMD EPYC).", "PBEsol bands with spin–orbit coupling of a film, in VASP (5 atoms): 2,620 s on 16 vCPUs (AMD EPYC)."]}